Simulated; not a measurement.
{"formula": "CeRu2Si2", "space_group": "I4/mmm", "property": "surface energy and work function", "of": {"face": "(1 0 1)", "termination": "Si, with Ru at 0.44 Å beneath it as cut"}, "method": {"name": "r²SCAN on a slab", "program": "dft", "known_error": "In our r²SCAN tests on four faces of Fe and Ni, work functions were 0.25 to 1.0 eV too low, and Fe's mean surface energy matched measurement; other magnets' are untested."}, "notes": ["The slab was started in the crystal's magnetic order, and no other was tried at the face.", "Its f electrons can settle in other orbitals than the crystal's, which isn't checked directly. In our tests that moved a metal's surface energy by about 0.1 J/m², and made an oxide's far too high.", "The surface stress is rough: in our test on one face of a metal, it went from 0.8 to 1.9 N/m with the mesh and the thickness.", "The moments are sizes, for each element's outermost atoms, however deep those lie. Each is within a sphere whose radius is about 0.4 of its atom's shortest bond, so a change in that bond at the face changes the value by that alone.", "The slab is bare and stoichiometric. A learned potential (PET-OMat) chose its cut and starting positions, from which r²SCAN relaxed it. A reconstruction may have been missed, and no other thickness was tried.", "The remaining notes are on the crystal's structure and ground state.", "r²SCAN leaves the 4f electron of trivalent Ce at the Fermi level, which can make an insulator a metal. A partly filled 4f shell has several states in r²SCAN, and a calculation can end in one that is up to 0.1 eV per atom above the lowest.", "r²SCAN can give a metal moments that are too large, or that the real one lacks, and can choose the wrong order."], "caution": "Some of these results are doubtful; see the notes after them.", "structure": {"cell": {"a": 4.201, "c": 9.72}, "sites": [["Ce", "2a", 0, 0, 0], ["Ru", "4d", 0, 0.5, 0.25], ["Si", "4e", 0, 0, 0.3644]], "relaxed_in": "r²SCAN", "starting_structure": "a measured one from the Crystallography Open Database", "slab": {"atoms": 15, "thickness_A": 11.6, "surface_cell": {"a": 4.2, "b": 5.7, "gamma": 111.6}}}, "values": {"surface_energy_J_per_m2": 2.23, "work_function_eV": 4.69, "tensile_surface_stress_averaged_over_directions_N_per_m": 1.4, "outer_atoms_move_out_from_slab_middle_A": {"Si": -0.05}, "moment_within_spheres_of_topmost_atoms_μB": {"Ce": 0.93}, "their_moment_within_spheres_in_the_crystal_μB": {"Ce": 0.83}}, "ground_state": {"method": "r²SCAN", "program": "dft", "energy_above_hull_meV_per_atom": 0, "magnetic_order": "ferromagnetic"}, "notes_on_the_results": {"notes": ["Those differ slightly, which adds to the error of any difference between the runs, and can by itself fail a check.", "The cut breaks 18.0 Ce–Si (3.25 Å), 9.0 Ce–Ru (3.21 Å), 9.0 Ru–Ru (2.97 Å), 9.0 Ru–Si (2.38 Å) and 4.5 Si–Si (2.64 Å) bonds per nm², for the two new faces together.", "Another cut of this face gives 2.26 J/m²."]}, "run_times": {"this_property": ["The learned potential PET-OMat, first guess at the structure, which DFT may not use (5 atoms): 11 s on 4 vCPUs (AMD EPYC).", "The learned potential PET-OMat, screening and relaxations of candidate slabs, 3 runs (at most 96 atoms): from 27 s (1 face) to 1.9 min (12 faces) on 16 vCPUs (AMD EPYC), summing to 3.1 min.", "r²SCAN relaxation in a fixed cell, 4 runs (spin-polarised, cell with vacuum): from 27 s (15 atoms, 81 k-points, 4 steps) to 3.6 min (30 atoms, 35 k-points, 7 steps) on 16 vCPUs (AMD EPYC), summing to 6.1 min.", "r²SCAN single point, 7 runs (spin-polarised): from 24 s (5 atoms, 2,873 k-points) to 2.2 min (30 atoms, 70 k-points, cell with vacuum) on 16 vCPUs, summing to 6.7 min.", "r²SCAN single point, 2 runs (5 atoms, 2,366 k-points, spin-polarised): 61 to 83 s each on 4 vCPUs (AMD EPYC).", "r²SCAN relaxation in a fixed cell (30 atoms, 49 k-points, spin-polarised, cell with vacuum, 4 steps): 8.8 min on 16 vCPUs (AMD EPYC).", "r²SCAN single point (30 atoms, 100 k-points, spin-polarised, cell with vacuum): 10 min on 16 vCPUs (AMD EPYC).", "Together these used 9.5 vCPU-hours.", "These runs were for 5 cuts of its faces together."]}}